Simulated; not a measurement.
{"formula": "ZrSiO4", "space_group": "I4_1/a", "property": "point defect", "of": {"defect": "F on O's site"}, "method": {"name": "r²SCAN supercell at one k-point, searched from several starting structures in PBEsol, corrected for its size, and set against HSE06's band edges", "program": "VASP 6.6.1, with our DFT code for the band edges and the permittivity, and pydefect 0.10.1 for the correction", "known_error": "Twenty donors' levels were 0.15 eV from measured ones on average, but the seven deeper than 0.1 eV were 0.4 off and the worst 1.4; formation energies were 0.5 eV off for Schottky and Frenkel pairs, nearly all in halides, and a like calculation of neutral oxygen vacancies was 0.8 eV off."}, "notes": ["Charges from +1 to −1 were calculated, in a supercell of 96 atoms whose images lie 9.5 Å apart. There, at one mean-value k-point, away from Γ, VASP relaxed eight defect structures with PBEsol, and then, with r²SCAN, the best at each charge that the defect held. A relaxation stops, often at its first step in the second functional, once it is predicted to gain under 4 meV more in the first or 8 meV in the second, and that gain is counted. One that runs out of steps may have up to 50 meV left. The size correction (after Kumagai and Oba) uses a static permittivity of 13.6 to 15.6 by axis.", "The remaining notes are on the crystal's structure and ground state.", "The measured crystal that matches it was made under high pressure, and may be only metastable at normal pressure.", "A real form can lie above another if it is made at high pressure or temperature. DFT can also misrank two forms, as r²SCAN puts rutile above anatase, and hcp Co above bcc.", "The gap in r²SCAN is typically 20 to 30% too narrow, by our tests."], "caution": "Some of these results are doubtful; see the notes after them.", "values": {"host_band_gap_eV": 5.98, "stable_charges": [1, 0], "further_charges_may_be_stable": true, "transition_levels": [{"charges": "+1/0", "above_valence_band_eV": 4.76, "below_conduction_band_eV": 1.22, "kind": "electron localised at the defect"}], "formation_energy_with_fermi_level_at_valence_band_top_eV": {"+1": -3.2, "0": 1.56}, "formation_energy_with_fermi_level_in_mid_gap_eV": -0.21, "growth_for_these_energies": {"favours_the_defect": "most", "chemical_potentials_from_elements_at_0_K_eV": {"F": -4.52, "O": -4.53}, "in_equilibrium_with": ["the phases into which the crystal would decompose, in its place", "elemental Si", "solid ZrF₄ from the Materials Project"]}, "unpaired_electrons": {"+1": 0, "0": 1}, "capture_of_a_carrier": {"charge_before": 0, "captures": "hole", "zero_phonon_line_eV": 4.76, "relaxation_energy_eV": 0.87, "mean_phonon_energy_meV": 82, "huang_rhys_factor": 10.7, "classical_barrier_to_nonradiative_capture_eV": 4.34, "emission_peak_if_radiative_eV": 3.89, "emission_width_at_300_K_eV": 0.65}}, "structure": {"origin_choice": 2, "cell": {"a": 4.739, "c": 10.534}, "sites": [["Zr", "4a", 0, 0.25, 0.125], ["Si", "4b", 0, 0.25, 0.625], ["O", "16f", 0.1569, 0.0087, 0.2977]], "relaxed_in": "r²SCAN", "starting_structure": "a measured one from the Crystallography Open Database"}, "ground_state": {"method": "r²SCAN", "program": "our DFT code", "energy_above_hull_meV_per_atom": 69, "magnetic_order": "none"}, "notes_on_the_results": {"notes": ["Aligned by the mean electrostatic potential, HSE06's valence-band top lies 0.83 eV below r²SCAN's, and its conduction-band bottom 0.41 eV above r²SCAN's, whose gap is 4.74 eV with the supercell's settings. Unless it is said below, a deep level stays put while those edges move, so its depth changes by that edge's shift.", "At the level (+1/0) the electron is localised on a single Zr (one with 1 F and 7 O neighbours). Its energy is taken from the orbital that it fills, in the distorted cell with that orbital empty, since r²SCAN would spread it out, and moves with the conduction-band bottom from r²SCAN to HSE06. It isn't known whether the defect can turn negative, since no starting structure put a second electron into the first one's distortion.", "At a charge of +1, it has 1 Si at 1.81 Å and 2 Zr at 2.32 to 2.54 Å, where O had 1 Si at 1.65 Å and 2 Zr at 2.15 to 2.27 Å, and lies 0.3 Å off the site. At a charge of 0 the defect has the localised electron. 86% of its orbital is on one Zr. The Zr's 7 bonds to O, of 2.11 to 2.30 Å, lengthen by between 0.03 and 0.12 Å, and its bond to F, of 2.32 Å, lengthens by 0.03 Å.", "These energies put the crystal 28 meV per atom above its competing phases of other formulas, which is within the functional's error, so it is taken as level with them, which narrows the chemical potentials' range or fixes them.", "At a charge of 0 the defect can capture a hole from the valence-band top, which frees 4.76 eV. The atoms then move, by 1.3 amu^½ Å in mass-weighted distance, and give 0.87 eV to phonons, so the emission peaks at 3.89 eV. Of that relaxation, 0.32 eV is the correction for the cell's size, mostly for the ions' polarisation beyond it. The motion and its forces are only those within the cell. By the forces that set off that motion, the phonons' mean energy is 82 meV, and so the Huang–Rhys factor is 11. That makes the band 0.63 eV wide at half its height in the cold, and 0.65 eV at 300 K. The two states' parabolas cross 4.3 eV up, which is the classical barrier to capture without light. Any error in HSE06's gap passes into these energies. Stiff modes rule the phonons' mean energy, so the Huang–Rhys factor is a lower bound. The hole is taken from its band's edge, though by this method it first traps itself in this crystal, by 0.44 eV, which would lower the zero-phonon line by as much. In our tests in GaN, this method's emission peaks were 0.15 to 0.9 eV too low.", "At a charge of −1 the extra electrons spread widely from each of the search's usual starting structures that settled in PBEsol, whose conduction band lies too low. So three distorted starting structures were relaxed again at a k-point where that band lies 0.08 eV higher. The lowest structure that kept those electrons localised was relaxed in r²SCAN at the usual k-point, and kept them there too.", "By this method an electron also traps itself in the perfect crystal, by 0.70 eV, so no more than the rest of its depth binds it to the defect.", "With the Fermi level at the valence-band top, the formation energy is 8.96 eV at a charge of −1. By these runs that charge is never stable, and in a larger cell the defect may not keep it.", "F₂ and O₂ are taken as no richer than at 1000 K and 1 bar, and all else is at 0 K. With the Fermi level less than 3.20 eV above the valence-band top its energy is below zero, so it would form until it had pushed the Fermi level back.", "Only the nearest neighbours are listed, so longer bonds may be left out. HSE06 often makes so wide a gap too narrow, by a few tenths of an eV or, in the widest, by over 2 eV, so levels may lie further from one edge or both than is given, and one just inside the true gap may be missed. The edges' error also passes into the formation energies of charged states, and of those with a shallow or localised carrier.", "The remaining notes are on the crystal's structure and ground state.", "The crystal lies 69 meV per atom above another structure of this formula, a measured one (COD 9005518) in space group I4_1/amd."]}, "run_times": {"this_property": ["Our DFT code, r²SCAN single point (12 atoms, 75 k-points): 5 s on 4 vCPUs (AMD EPYC).", "Our DFT code, HSE06 single point with band energies (12 atoms, 4×4×4 k-mesh, bands at 2 k-points): 21 s on 16 vCPUs (AMD EPYC).", "Our DFT code, r²SCAN single point with band energies (12 atoms, 147 k-points, bands at 4 k-points): 6 s on 4 vCPUs (AMD EPYC).", "Our DFT code, r²SCAN DFPT Γ-point phonons, permittivity and Born charges with their ground state (12 atoms, 75 k-points, further k-points of its own for the field's response): 12 s on 16 vCPUs (AMD EPYC).", "pydefect, finite-size charge corrections, 15 runs: 2 to 5 s each on 4 vCPUs (AMD EPYC), summing to 45 s.", "Its runs, timed or not, include those on the perfect crystal, and any on an element, but not those behind its hull of competing phases."]}}